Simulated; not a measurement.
{"formula": "AgMgF3", "space_group": "R-3c", "property": "surface energy and band edges", "of": {"face": "(1 1 -2 0)", "termination": "2 F, with F at 0.88 Å beneath it as cut"}, "method": {"name": "r²SCAN on a slab, with HSE06 for the band edges that are marked so", "program": "dft", "known_error": "In our tests on ten faces, ionisation energies were on average 0.4 eV off in HSE06 and 0.8 in r²SCAN, and up to 1.1 and 1.7 too low (MgO), and seven faces' affinities 0.3 and 0.4 eV off on average, and up to 0.9 and 1.2; the surface energy is untested."}, "notes": ["The band edges are the crystal's own, and leave out the face's states in the gap.", "The cut breaks 13.9 Ag–F (2.43 to 2.78 Å) and 9.3 Mg–F (1.98 Å) bonds per nm², for the two new faces together.", "The slab is bare and stoichiometric. A learned potential (PET-OMat) chose its cut and starting positions, from which r²SCAN relaxed it, with its middle held. A reconstruction may have been missed.", "The remaining notes are on the crystal's structure and ground state.", "r²SCAN puts Cu's and Ag's filled d levels too high, so such a compound's gap is typically 1 to 2 eV too narrow, and can close."], "caution": "The crystal's structure or ground state is in some doubt; see the notes after the results.", "structure": {"cell": {"a": 5.527, "c": 13.507}, "sites": [["Ag", "6a", 0, 0, 0.25], ["Mg", "6b", 0, 0, 0], ["F", "18e", 0.4398, 0, 0.25]], "relaxed_in": "r²SCAN", "starting_structure": "a calculated one from the Materials Project", "slab": {"atoms": 60, "thickness_A": 16.6, "surface_cell": {"a": 5.52, "b": 7.81, "gamma": 90.1}}}, "values": {"surface_energy_J_per_m2": 0.72, "ionisation_energy_eV": 6.97, "electron_affinity_eV": 4.21, "ionisation_energy_hse06_eV": 8.05, "electron_affinity_hse06_eV": 3.77, "gap_at_face_eV": 2.46, "filled_surface_states_above_valence_top_eV": 0.3, "tensile_surface_stress_averaged_over_directions_N_per_m": 1.0, "outer_atoms_move_out_from_slab_middle_A": {"F": -0.27}}, "ground_state": {"method": "r²SCAN", "program": "dft", "energy_above_hull_meV_per_atom": 0, "magnetic_order": "none"}, "notes_on_the_results": {"notes": ["The remaining notes are on the crystal's structure and ground state.", "Learned potentials relaxed some other structures of this formula and put them higher, and DFT didn't calculate them, so one may still be lower."]}, "run_times": {"this_property": ["The learned potential PET-OMat, first guess at the structure, which DFT may not use (10 atoms): 6 s on 4 vCPUs (AMD EPYC).", "The learned potential PET-OMat, screening and relaxations of candidate slabs, 3 runs (at most 128 atoms): from 83 s (1 face) to 6.8 min (13 faces) on 16 vCPUs (AMD EPYC), summing to 10 min.", "r²SCAN relaxation in a fixed cell, 2 runs (40 atoms, 9 k-points, cell with vacuum): 12 s (5 steps) and 17 s (6 steps) on 16 vCPUs (AMD EPYC).", "r²SCAN relaxation in a fixed cell (30 atoms, 9 k-points, cell with vacuum, 5 steps): 35 s on 4 vCPUs (Intel Xeon 6975P-C).", "r²SCAN single point, 6 runs: from 7 s (10 atoms, 108 k-points) to 25 s (40 atoms, 12 k-points, cell with vacuum) on 4 vCPUs, summing to 97 s.", "r²SCAN relaxation in a fixed cell, 3 runs (9 k-points, cell with vacuum): from 15 s (50 atoms, 5 steps) to 31 s (60 atoms, 5 steps) on 16 vCPUs (AMD EPYC), summing to 70 s.", "r²SCAN single point, 4 runs (cell with vacuum): from 20 s (60 atoms, 12 k-points) to 25 s (50 atoms, 16 k-points) on 16 vCPUs (AMD EPYC), summing to 87 s.", "r²SCAN single point, 3 runs (cell with vacuum): from 20 s (30 atoms, 9 k-points) to 24 s (40 atoms, 6 k-points) on 4 vCPUs (AMD EPYC), summing to 64 s.", "r²SCAN single point with band energies, 3 runs (cell with vacuum): from 35 s (60 atoms, 12 k-points, bands at 22 k-points) to 46 s (50 atoms, 16 k-points, bands at 28 k-points) on 16 vCPUs (AMD EPYC), summing to 2.1 min.", "r²SCAN single point with band energies (10 atoms, 4×4×4 k-mesh, bands at 1 k-point): 7 s on 4 vCPUs (AMD EPYC).", "HSE06 single point with band energies (10 atoms, 4×4×4 k-mesh, bands at 1 k-point): 11 s on 16 vCPUs (Intel Xeon).", "HSE06 single point, 3 runs (cell with vacuum): from 40 s (30 atoms, 9 k-points) to 62 s (40 atoms, 6 k-points) on 16 vCPUs (AMD EPYC), summing to 2.4 min.", "Together these used 5.0 vCPU-hours.", "These runs were for 3 cuts of its faces together."]}}